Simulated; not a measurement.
{"formula": "C2H8N6O2", "space_group": "Pna2_1", "property": "relaxed structure and formation energy", "method": {"name": "r²SCAN+rVV10", "program": "dft", "known_error": "On molecular and organic crystals with hydrogen in our tests, none with a Hubbard U, it put 14 formation energies 0.1 eV per atom below their measured enthalpies, and made volumes 5% too small, on average. Its competing phases and elements may have used any of our builds. Put on one zero, their energies agreed within 0.13 meV per atom in nine of ten, but about one magnetic run in fifty ended in another state."}, "notes": ["The hull is built from a list of measured and predicted phases of these elements, in the same method. Most of those were relaxed by a learned potential and then loosely by DFT, which in a few left the potential's cell as it was.", "The formation energy leaves out zero-point energy, which matters with so much hydrogen, and in our tests those of compounds rich in N–H bonds lay 0.06 to 0.19 eV per atom below their measured enthalpies.", "The cohesive energy is relative to free atoms, and not to free molecules.", "An organic compound can lie far above the hull and still keep, since its bonds change only over high barriers.", "The groups are judged by their atoms' distances, and leave out bonds to metals.", "A label such as C1 counts that element's sites, in the structure's order.", "The formation energy is relative to graphite, H₂ molecules, O₂ molecules and N₂ molecules.", "Our list of phases has no other structure of this formula, so none was compared.", "In a crystal of molecules, the gap in r²SCAN+rVV10 was typically 35 to 45% narrower than by G₀W₀ in our tests."], "values": {"formation_energy_eV_per_atom": -0.307, "energy_above_hull_meV_per_atom": 208, "cohesive_energy_eV_per_atom": 4.12, "band_gap_eV": 5.54, "gap_is_direct": false, "least_direct_gap_eV": 5.63, "density_g_per_cm3": 1.67, "volume_Å3_per_atom": 8.18, "magnetic_order": "none", "covalent_groups_of_non_metals_per_formula_unit": {"C2H8N6O2": 1}, "dimensions_of_bonding": 0, "is_polar": true, "nearest_neighbours_Å": {"H–N": 1.02, "C–O": 1.25}, "neighbours": {"C1 and C2": "1 O at 1.25 Å and 2 N at 1.34 to 1.37 Å", "H1 and H6": "1 N at 1.02 Å, facing 1 O at 2.54 to 2.59 Å (N–H···O 114 to 159°)", "H2, H4, H5 and H8": "1 N at 1.02 to 1.03 Å, facing 1 O at 1.76 to 1.92 Å (N–H···O 158 to 177°)", "H3": "1 N at 1.02 Å, facing 1 O at 2.42 Å (N–H···O 139°)", "H7": "1 N at 1.03 Å, facing 1 N at 2.16 Å (N–H···N 170°)", "O1 and O2": "1 C at 1.25 Å", "N1 and N6": "2 H at 1.02 to 1.03 Å (104 to 107° apart) and 1 N at 1.40 to 1.41 Å", "N2, N3, N4 and N5": "1 H at 1.02 to 1.03 Å, 1 C at 1.34 to 1.37 Å and 1 N at 1.38 to 1.41 Å (C–N–N 121 to 122°)"}, "lowest_mixture_of_other_formulas": [{"formula": "NH4CH2O2N", "space_group": "Ibam", "share_of_atoms": 0.611, "formation_energy_eV_per_atom": -0.731, "structure_is_from": "the Materials Project"}, {"formula": "C3H6N6", "space_group": "P2_1/c", "share_of_atoms": 0.278, "formation_energy_eV_per_atom": -0.23}, {"formula": "N2", "space_group": "P4_2/mnm", "share_of_atoms": 0.111, "formation_energy_eV_per_atom": -0.047, "structure_is_from": "the Materials Project"}], "energy_above_that_mixture_meV_per_atom": 208}, "measured": ["Measured at 153 K: a = 9.280 Å, b = 4.599 Å and c = 14.376 Å (Wang et al., RSC Advances, 2017; COD 7229333). The relaxed volume is 4.0% smaller. In the measured cell, the relaxed fractional coordinates put every atom but H within 0.08 Å of its measured place, and every H within 0.23 Å. A measured place of H is often rough, above all where it was found with X-rays, which hardly see H and put it too near the atom that it is bonded to.", "Measured: volume 8.52 Å³/atom (153 K, diffraction)."], "structure": {"cell": {"a": 9.244, "b": 4.517, "c": 14.101}, "sites": [["C", "4a", 0.0081, 0.0699, 0], ["C", "4a", 0.213, 0.5591, 0.3475], ["H", "4a", 0.0115, 0.6542, 0.6699], ["H", "4a", 0.0152, 0.743, 0.8983], ["H", "4a", 0.059, 0.4392, 0.5844], ["H", "4a", 0.0972, 0.2688, 0.8083], ["H", "4a", 0.1977, 0.288, 0.0357], ["H", "4a", 0.1676, 0.0611, 0.2495], ["H", "4a", 0.1761, 0.7726, 0.179], ["H", "4a", 0.2202, 0.2444, 0.453], ["O", "4a", 0.0807, 0.5248, 0.3333], ["O", "4a", 0.1237, 0.9656, 0.5156], ["N", "4a", 0.0291, 0.4612, 0.1139], ["N", "4a", 0.0736, 0.9095, 0.9302], ["N", "4a", 0.0898, 0.2651, 0.0478], ["N", "4a", 0.2043, 0.2399, 0.7948], ["N", "4a", 0.2217, 0.9089, 0.9198], ["N", "4a", 0.2369, 0.9104, 0.2208]], "relaxed_in": "r²SCAN+rVV10", "before_relaxation": {"source": "a measured one from the Crystallography Open Database", "space_group": "Pna2_1", "cell": {"a": 9.28, "b": 4.599, "c": 14.376}, "sites": [["C", "4a", 0.0044, 0.0684, 0], ["C", "4a", 0.2166, 0.5567, 0.3487], ["H", "4a", 0.006, 0.664, 0.6607], ["H", "4a", 0.019, 0.772, 0.9079], ["H", "4a", 0.052, 0.475, 0.5934], ["H", "4a", 0.1129, 0.259, 0.8068], ["H", "4a", 0.1753, 0.271, 0.0338], ["H", "4a", 0.1764, 0.022, 0.2466], ["H", "4a", 0.194, 0.771, 0.1851], ["H", "4a", 0.232, 0.28, 0.4513], ["O", "4a", 0.0855, 0.5203, 0.3346], ["O", "4a", 0.1263, 0.9686, 0.5153], ["N", "4a", 0.0273, 0.446, 0.1146], ["N", "4a", 0.0694, 0.9156, 0.9301], ["N", "4a", 0.086, 0.2576, 0.0472], ["N", "4a", 0.2009, 0.2327, 0.7969], ["N", "4a", 0.2182, 0.9144, 0.9209], ["N", "4a", 0.2403, 0.896, 0.2227]]}}, "notes_on_the_results": {"notes": ["DFT reaches this structure both by itself and after a learned potential has taken the relaxation's first steps. No distortion of lower symmetry was looked for, except any that an order of spins or orbitals brings, so the crystal may be unstable against one.", "The strongest bonds, judged by their lengths, form separate C₂H₈O₂N₆ groups, and the shortest contact between those is H–O at 1.76 Å. Between atoms other than H it is O–N at 2.78 Å.", "The relaxed crystal is itself among the listed phases, and the Materials Project or the COD lists a sample in its space group.", "No moments survive from a start with parallel spins.", "The band gap is indirect, from the zone-boundary point k = (0.5, 0.5, 0) to a point near k = (0.2, 0, 0). The least direct gap lies at a point near k = (0.3, 0, 0). Here k is in the reciprocal axes of the conventional cell."]}, "run_times": {"relaxation_and_ground_state": ["The learned potential PET-MAD, first guess at the structure, which DFT may not use (72 atoms): 48 s on 4 vCPUs (AMD EPYC).", "r²SCAN+rVV10 single point, 2 runs (72 atoms, 16 k-points, spin-polarised): 11 to 18 s each on 16 vCPUs (AMD EPYC).", "r²SCAN+rVV10 relaxation, 4 runs (72 atoms): from 16 s (12 k-points, 6 steps) to 32 s (16 k-points, 12 steps) on 16 vCPUs (AMD EPYC), summing to 94 s.", "r²SCAN+rVV10 single point with band energies, 2 runs (72 atoms, 16 k-points): 41 s (bands at 64 k-points) and 46 s (bands at 87 k-points) on 16 vCPUs (AMD EPYC).", "Together these used 59 vCPU-minutes."]}}